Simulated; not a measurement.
{"formula": "V5Rh6Zn", "space_group": "Immm", "property": "altermagnetism and spin splitting", "method": {"name": "r²SCAN", "program": "dft", "known_error": "Its classing of a given order agreed with a second analysis for all 137 antiferromagnets in our tests, so it is as sure as the calculated order and structure."}, "notes": ["In the calculated order, spins are opposed in all of the V1–V3 pairs at 2.64 Å and in none of the V2–V3 pairs at 2.80 Å. An element's sites are numbered as they come in the structure. The real crystal's pattern can be another.", "The remaining notes are on the crystal's structure and ground state.", "r²SCAN can give a metal moments that are too large, or that the real one lacks, and can choose the wrong order."], "caution": "The crystal's structure or ground state is in some doubt; see the notes after the results.", "values": {"is_altermagnet": false, "largest_spin_moment_within_a_sphere_μB": 0.9}, "structure": {"cell": {"a": 3.98, "b": 6.951, "c": 11.684}, "sites": [["V", "2a", 0, 0, 0], ["V", "4i", 0, 0, 0.3166], ["V", "4j", 0.5, 0, 0.1479], ["Rh", "4h", 0, 0.2301, 0.5], ["Rh", "8l", 0, 0.2633, 0.169], ["Zn", "2d", 0.5, 0, 0.5]], "relaxed_in": "r²SCAN", "starting_structure": "a calculated one from the Alexandria database"}, "ground_state": {"method": "r²SCAN", "program": "dft", "energy_above_hull_meV_per_atom": 22, "magnetic_order": "antiferromagnetic", "kind_of_order_is_decided_in_this_method": false}, "notes_on_the_results": {"notes": ["It isn't an altermagnet, since a translation takes one spin's atoms to the other's, which makes the two spins' bands the same at every k-point. None of the orders that were searched is one.", "The remaining notes are on the crystal's structure and ground state.", "The magnetic order is undecided, since the lowest states are too close to rank with confidence."]}}